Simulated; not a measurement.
{"formula": "MgFeW2N4", "space_group": "P2_1/m", "property": "band gap", "method": {"name": "HSE06, without phonons or spin–orbit coupling", "program": "dft", "known_error": "In our tests on 44 magnetic insulators of 3d metals, HSE06 missed the measured gap, mostly an edge of absorption, by 0.7 eV on average, and was usually too wide."}, "notes": ["The least direct gap is taken within one spin.", "HSE06's band edges were sought on its k-mesh, at points where the ground state's bands lie at or near their edges, and where its own levels pointed to a narrower gap. So a place that symmetry doesn't fix is usually taken from those bands, and is only rough.", "HSE06 can open a false gap in a magnetic chalcogenide, pnictide or intermetallic compound of V, Cr, Fe, Co or Ni that is really a metal, or make a real gap far too wide: in one of our tests three times the measured one.", "HSE06 with spin–orbit coupling isn't set up here for magnets.", "Spin–orbit coupling, which is left out, may change this gap.", "Coordinates of k are in the reciprocal axes of the conventional cell.", "The remaining notes are on the crystal's structure and ground state.", "r²SCAN can give a metal moments that are too large, or that the real one lacks, and can choose the wrong order."], "caution": "Some of these results are doubtful; see the notes after them.", "values": {"band_gap_eV": 0.36, "gap_type": "indirect", "valence_top_at": "Γ", "conduction_bottom_at": "near k = (0.45, 0.13, 0)", "least_direct_gap_eV": 0.83, "least_direct_gap_at": "Γ", "band_gap_with_spin_orbit_eV": null}, "structure": {"cell": {"a": 4.994, "b": 2.889, "c": 10.965, "beta": 90.82}, "sites": [["Mg", "2e", 0.2497, 0.25, 0.0001], ["Fe", "2e", 0.2214, 0.25, 0.5009], ["W", "2e", 0.243, 0.25, 0.7513], ["W", "2e", 0.2587, 0.25, 0.2489], ["N", "2e", 0.5871, 0.25, 0.1284], ["N", "2e", 0.5947, 0.25, 0.3675], ["N", "2e", 0.9059, 0.25, 0.6342], ["N", "2e", 0.9124, 0.25, 0.8716]], "relaxed_in": "r²SCAN", "starting_structure": "a calculated one from the Open Quantum Materials Database"}, "ground_state": {"method": "r²SCAN", "program": "dft", "energy_above_hull_meV_per_atom": 49, "band_gap_eV": 0.0, "band_gap_with_spin_orbit_eV": 0.0, "magnetic_order": "ferromagnetic", "kind_of_order_is_decided_in_this_method": false}, "notes_on_the_results": {"notes": ["Both edges belong to the minority spin.", "HSE06's state is the lower of two that were found with the d or f orbitals filled differently, by 3 meV per atom.", "The remaining notes are on the crystal's structure and ground state.", "The crystal's relaxation began in space group P-3m1 with 8 atoms in the primitive cell, and didn't keep that symmetry.", "The magnetic order is undecided, since an order that lay near or below parallel spins in rougher runs has no final run on this structure.", "Without a U, r²SCAN may turn an insulating nitride with moments into a metal: in our tests HSE06 opened a gap of over 0.3 eV in 12 of 40 such metals."]}, "run_times": {"this_property": ["HSE06 single point with band energies (16 atoms, 120 k-points, bands at 11 k-points, spin-polarised): 15 min on 16 vCPUs (AMD EPYC).", "PBEsol+U single point, 2 runs (16 atoms, 18 k-points, spin-polarised): 8 to 13 s each on 4 vCPUs (AMD EPYC).", "PBEsol+U search for the lowest filling of the orbitals (16 atoms, 18 k-points, spin-polarised, light settings): 2.2 min on 4 vCPUs (Intel Xeon).", "HSE06 single point with band energies, 2 runs (16 atoms, 120 k-points, spin-polarised): 2.0 min (bands at 7 k-points) and 2.3 min (bands at 11 k-points) on 16 vCPUs (AMD EPYC).", "Together these used 5.4 vCPU-hours."]}}